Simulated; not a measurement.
{"formula": "Ca2LaRh", "space_group": "Cmcm", "property": "phonon-limited electrical resistivity", "method": {"name": "Harmonic phonons and their coupling to the electrons by linear response in r²SCAN, without spin–orbit coupling, and then the Boltzmann equation, whose result our own script scales to the converged plasma energy", "program": "dft", "known_error": "In our tests it gave 0.35 to 1.6 times the measured resistivities of 37 compounds, and typically 0.85 times."}, "notes": ["The mesh of phonons stands for a supercell 12 Å wide. The electrons' smearing of 0.4 eV, with which the phonons were calculated, can hide a weak charge-density wave. For the sums over the Fermi surface, the phonons and their coupling were interpolated onto a much denser mesh.", "The resistivity that is given without an axis is the inverse of the conductivity's mean over directions, the mean free path is a mean too, and the plasma energy a root mean square.", "In our tests on 20 superconductors, λ in r²SCAN was typically 1.5 times the value inferred from experiment."], "caution": "Some of these results are doubtful; see the notes after them.", "structure": {"cell": {"a": 3.955, "b": 13.102, "c": 9.864}, "sites": [["Ca", "8f", 0, 0.1492, 0.0725], ["La", "4c", 0, 0.4102, 0.25], ["Rh", "4c", 0, 0.7742, 0.25]], "relaxed_in": "r²SCAN", "starting_structure": "a calculated one from the Alexandria database"}, "values": {"resistivity_300K_microohm_cm": 63, "resistivity_by_axis_300K_microohm_cm": {"a": 57, "b": 57, "c": 77}, "resistivity_rise_300K_percent_per_K": 0.34, "resistivity_77K_microohm_cm": 13, "resistivity_of_8nm_wire_along_best_of_three_axes_300K_microohm_cm": 98, "current_weighted_mean_free_path_300K_nm": 8.3, "drude_lifetime_300K_fs": 26, "electronic_thermal_conductivity_by_wiedemann_franz_300K_W_per_m_K": 12, "plasma_energy_eV": 1.7, "plasma_energy_by_axis_eV": {"a": 1.8, "b": 1.9, "c": 1.5}, "root_mean_square_fermi_speed_1e6_m_per_s": 0.3, "states_of_both_spins_at_fermi_level_per_eV_per_atom": 0.39, "electron_phonon_coupling_lambda": 0.14, "transport_electron_phonon_coupling": 0.14, "phonon_energy_below_which_half_of_the_transport_coupling_lies_meV": 8.5, "phonon_energy_below_which_half_of_the_resistivity_at_77K_lies_meV": 8.1}, "ground_state": {"method": "r²SCAN", "program": "dft", "energy_above_hull_meV_per_atom": 0, "magnetic_order": "none"}, "notes_on_the_results": {"notes": ["The density of states is averaged over much less than 0.1 eV, and a mean over that range differs from it.", "In μΩ cm, the resistivity is 1207 times the transport coupling, λ_tr, over the square of the plasma energy in eV, times 0.98 for how fully 300 K excites the phonons, and times 1.10 for the rest: the current favours the states that scatter least, and the bands change within kT of the Fermi level. The rise with temperature and the value at 77 K are by Ziman's formula, which at 77 K lay 10 to 80% above the full Boltzmann equation in our tests.", "The wire is a square one along a, the best of three directions at right angles, whose walls scatter every electron diffusely. Wires in other directions may differ: in our two tests on cubic metals, they gave up to 7% more in NiAl, and about twice as much in ReO₃.", "The mean free path isn't scaled to the converged plasma energy, and its convergence with the mesh for the Fermi surface wasn't checked. With an eighth of the points on the mesh for the Fermi surface, the resistivity comes out within 1%, and the wire's differs by under 1%. The density of states on the mesh for the Fermi surface is 7% below the converged one, so λ is probably about as much too low. The figure that is given for the states at the Fermi level is the converged one, and not the mesh's. There were 2 runs, in which the phonons' mesh, the k-points and the Fermi surface's mesh stood for supercells of the following widths. At 12, 36 and 95 Å, the Fermi surface wasn't well resolved, and λ was 0.14. The run at 12, 36 and 142 Å gave this result. The phonons' own mesh wasn't refined. At q = (0, 0, 0.5), q = (0, 1, 0), q = (0.5, 0.5, 0) and q = (0.5, 0.5, 0.5) in the reciprocal axes of the cell that is given, where a distortion would double the primitive cell, the phonons are merely interpolated, so an instability there could be missed."]}, "run_times": {"this_property": ["r²SCAN single point, 2 runs (8 atoms): 15 s (48 k-points) and 59 s (432 k-points) on 4 vCPUs (Intel Xeon).", "r²SCAN relaxation (8 atoms, 160 k-points, 4 steps): 12 s on 16 vCPUs (Intel Xeon).", "r²SCAN DFPT electron–phonon coupling with its ground state, Boltzmann resistivity and Eliashberg equations, 2 runs (8 atoms, 162 k-points, 6-point q-mesh): 45 min (3,072-point fine k- and q-mesh) and 46 min (10,368-point fine k- and q-mesh) on 60 vCPUs (Intel Xeon).", "Together these used 92 vCPU-hours."]}}